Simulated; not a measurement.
{"formula": "Ga2Al2As2O9", "space_group": "Pbam", "property": "refractive index and optical absorption", "method": {"name": "r²SCAN by independent particles, moved to HSE06's gap, without excitons, local fields, phonons or spin–orbit coupling", "program": "dft", "known_error": "In our tests on 54 crystals with direct gaps over 1.2 eV, it missed the refractive index measured below the gap by 3% on average, while Abbe numbers were about a quarter too high, and absorption near the edge was often only half the measured."}, "notes": ["Coordinates of k are in the reciprocal axes of the conventional cell.", "The remaining notes are on the crystal's structure and ground state.", "The gap in r²SCAN is typically 20 to 30% too narrow, by our tests."], "values": {"refractive_index_at_long_wavelengths": 1.86, "electronic_permittivity": 3.45, "refractive_index_at_589_nm": 1.89, "refractive_index_at_589_nm_by_polarisation": {"along a": 1.88, "along b": 1.89, "along c": 1.9}, "birefringence_at_long_wavelengths": 0.013, "birefringence_at_589_nm": 0.017, "abbe_number": 39, "onset_of_direct_absorption_at_1_per_μm_eV": 5.24, "onset_above_band_gap_eV": 0.25, "onset_of_direct_absorption_at_10_per_μm_eV": 5.76, "direct_absorption_at_589_nm_per_μm": 0, "efficiency_of_an_ideal_solar_cell_0.5_μm_thick_by_direct_absorption_percent": 0.0}, "structure": {"cell": {"a": 7.787, "b": 7.935, "c": 5.645}, "sites": [["Ga", "4g", 0.1559, 0.3376, 0], ["Al", "4e", 0, 0, 0.245], ["As", "4h", 0.1892, 0.6851, 0.5], ["O", "2c", 0, 0.5, 0], ["O", "4g", 0.1177, 0.8988, 0], ["O", "4h", 0.1354, 0.9082, 0.5], ["O", "8i", 0.1501, 0.1942, 0.2664]], "relaxed_in": "r²SCAN", "starting_structure": "a guess, made by putting other elements into another crystal's structure, and relaxing or resizing it with learned potentials"}, "ground_state": {"method": "r²SCAN", "program": "dft", "energy_above_hull_meV_per_atom": 0, "magnetic_order": "none"}, "notes_on_the_results": {"notes": ["Every transition is moved up by 0.91 eV, which makes the least direct gap 5.10 eV, as in HSE06. The band gap in HSE06 is 5.00 eV, and without phonons nothing is absorbed between the two.", "The transition across r²SCAN's least direct gap, at a point near k = (0, 0.09, 0.5), is forbidden or nearly so: its Kane energy 2|p|²/m is under 0.01 eV. The first transition at that point whose mean Kane energy is 1 eV or more lies 0.23 eV higher.", "Some polarisation reaches 1 per μm at 5.19 eV, and at 5.53 eV all of them do, a spread of 0.34 eV. By axis, it is first reached at 5.53 eV along a, 5.52 eV along b and 5.19 eV along c.", "Up to 12 eV, the mean ε₂, smoothed, has peaks of 3.7 at 7.1 eV, 3.1 at 8.1 eV and 3.4 at 11.2 eV.", "The onsets share the error of HSE06's gap. In our tests on crystals other than halides to which it gave 4 to 6 eV, HSE06 missed 14 measured band gaps by 0.4 eV on average, nearly always too narrow, and 28 edges of absorption by as much, either way."]}, "run_times": {"this_property": ["HSE06 single point with band energies (30 atoms, 16 k-points, bands at 2 k-points): 37 s on 16 vCPUs (AMD EPYC).", "r²SCAN single point with independent-particle optics, 2 runs (30 atoms, 48 k-points): 31 s (1 k-point for the optics, 49 empty bands) and 12 min (80 empty bands) on 4 vCPUs (AMD EPYC).", "Together these used 61 vCPU-minutes."]}}